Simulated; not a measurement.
{"formula": "Rb3CeTb2S6", "space_group": "C2/m", "property": "relaxed structure and formation energy", "method": {"name": "r²SCAN+rVV10", "program": "our DFT code", "known_error": "On compounds with a large volume per atom in our tests, it missed measured formation enthalpies by 0.06 eV per atom and volumes by 1.7% on average. Its competing phases and elements may have used any of our builds. Put on one zero, their energies agreed within 0.13 meV per atom in nine of ten, but about one magnetic run in fifty ended in another state."}, "notes": ["A learned potential took the relaxation's first steps, and DFT finished it. No distortion of lower symmetry was looked for, except any that an order of spins or orbitals brings, so the crystal may be unstable against one.", "The hull is built from a list of measured and predicted phases of these elements, in the same method. Most of those were relaxed by a learned potential and then loosely by DFT, which in a few left the potential's cell as it was.", "A label such as Rb1 counts that element's sites, in the structure's order.", "The formation energy is relative to bcc Rb, fcc Ce, hcp Tb (taken without spin, though weak 5d moments would lower that metal by about 20 meV per atom in r²SCAN with 4f frozen) and orthorhombic S₈.", "Our list of phases has no other structure of this formula, so none was compared.", "Tb is calculated as trivalent, with its 4f electrons held in the core, so their moment and levels are left out. Its PAW file is pslibrary's, regenerated with an added f projector that was set by agreement with VASP.", "Holding 4f in the core leaves false steps in formation energy from one lanthanide to the next. The energy above the hull mostly cancels these steps. r²SCAN leaves the 4f electron of trivalent Ce at the Fermi level, which can make an insulator a metal. A partly filled 4f shell has several states in r²SCAN, and a calculation can end in one that is up to 0.1 eV per atom above the lowest. A frozen 4f shell overstates the lanthanides' contraction. In our r²SCAN tests against measured cells, insulators' volumes were typically 2% too large with Pr or Nd and 1 to 2% too small with Dy to Tm, against 0.5% too large with Y, La or Lu.", "Beside the open 4f shell of trivalent Ce, Eu or Yb, the gap in r²SCAN+rVV10 usually opens at the 4f levels, and was 4 to 8 times too narrow in our tests on five oxides.", "r²SCAN+rVV10 can choose the wrong magnetic order, or give one to a crystal that really has none.", "The moment on Ce is the spin alone, without the orbital moment, which opposes the spin and is usually larger."], "caution": "Some of these results are doubtful; see the notes after them.", "structure": {"cell": {"a": 7.135, "b": 12.358, "c": 7.973, "beta": 107.36}, "sites": [["Rb", "2a", 0, 0, 0], ["Rb", "4g", 0, 0.3348, 0], ["Ce", "2d", 0, 0.5, 0.5], ["Tb", "4h", 0, 0.1668, 0.5], ["S", "4i", 0.223, 0, 0.6956], ["S", "8j", 0.2365, 0.3289, 0.6961]], "relaxed_in": "r²SCAN+rVV10", "before_relaxation": {"source": "a calculated one from the Alexandria database", "space_group": "C2/m", "cell": {"a": 7.194, "b": 12.46, "c": 8.047, "beta": 107.34}, "sites": [["Rb", "2a", 0, 0, 0], ["Rb", "4g", 0, 0.3339, 0], ["Ce", "2d", 0, 0.5, 0.5], ["Tb", "4h", 0, 0.1667, 0.5], ["S", "4i", 0.2239, 0, 0.6934], ["S", "8j", 0.2348, 0.3297, 0.6935]]}}, "values": {"formation_energy_eV_per_atom": -2.158, "energy_above_hull_meV_per_atom": 3, "band_gap_eV": 0.74, "gap_is_direct": true, "least_direct_gap_eV": 0.74, "density_g_per_cm3": 4.49, "volume_Å3_per_atom": 27.96, "magnetic_order_without_the_4f_moments_of_Tb": "ferromagnetic", "kind_of_order_is_decided_in_this_method": false, "net_moment_without_the_4f_moments_of_Tb_μB_per_formula_unit": 1.0, "dimensions_of_bonding": 3, "is_polar": false, "nearest_neighbours_Å": {"Tb–S": 2.78, "Ce–S": 2.86, "Rb–S": 3.28}, "neighbours": {"Rb1": "6 S (2 at 3.28 and 4 at 3.34 Å) [RbS₆ octahedron, angles 76 to 104°]", "Rb2": "6 S (2 at 3.28, 2 at 3.33 and 2 at 3.34 Å) [RbS₆ octahedron, angles 76 to 104°]", "Ce": "6 S at 2.86 Å [CeS₆ octahedron, angles 85 to 95°]", "Tb": "6 S at 2.78 Å [TbS₆ octahedron, angles 84 to 94°]", "S1": "2 Tb at 2.78 Å, 1 Ce at 2.86 Å and 3 Rb (1 at 3.28 and 2 at 3.33 Å)", "S2": "2 Tb at 2.78 Å, 1 Ce at 2.86 Å and 3 Rb (1 at 3.28 and 2 at 3.34 Å)"}, "lowest_mixture_of_other_formulas": [{"formula": "RbTbS2", "space_group": "R-3m", "share_of_atoms": 0.667, "formation_energy_eV_per_atom": -2.179, "structure_is_from": "the Materials Project"}, {"formula": "RbCeS2", "space_group": "R-3m", "share_of_atoms": 0.333, "formation_energy_eV_per_atom": -2.128, "structure_is_from": "the Materials Project"}], "energy_above_that_mixture_meV_per_atom": 3}, "notes_on_the_results": {"notes": ["Through its 6 S, Ce shares edges with 6 Tb. Through its 6 S, Tb shares edges with 3 Ce and 3 Tb. That count leaves out Rb.", "The magnetic order is undecided, since the lowest states are too close to rank with confidence. The spins lie 7.1 Å or more apart and hardly couple, so they would be paramagnetic at all but the lowest temperatures.", "The band gap is direct, at the zone-boundary point k = (0, 1, 0). Both edges of the gap belong to the majority spin. The valence bands are as high at Γ, to within 0.01 eV. Here k is in the reciprocal axes of the conventional cell."]}, "run_times": {"relaxation_and_ground_state": ["The learned potential PET-OMat, first guess at the structure, which DFT may not use (12 atoms): 10 s on 4 vCPUs (AMD EPYC).", "Our DFT code, r²SCAN+rVV10 single point, 5 runs (12 atoms): from 18 s (36 k-points, light settings) to 48 s (42 k-points, spin-polarised, light settings) on 4 vCPUs (Intel Xeon), summing to 3.0 min.", "Our DFT code, r²SCAN+rVV10 single point, 4 runs (24 atoms, spin-polarised): from 21 s (21 k-points, light settings) to 1.8 min (72 k-points) on 16 vCPUs (Intel Xeon), summing to 3.0 min.", "Our DFT code, r²SCAN+rVV10 relaxation (12 atoms, 63 k-points, spin-polarised, 5 steps): 81 s on 16 vCPUs (Intel Xeon).", "Our DFT code, r²SCAN+rVV10 single point, 5 runs (spin-polarised): from 16 s (24 atoms, 21 k-points, light settings) to 55 s (12 atoms, 108 k-points) on 16 vCPUs (Intel Xeon), summing to 3.1 min.", "Our DFT code, r²SCAN+rVV10 single point (12 atoms, 36 k-points, spin-polarised, light settings): 51 s on 4 vCPUs (Intel Xeon).", "Our DFT code, r²SCAN+rVV10 single point with band energies, 3 runs (12 atoms, 144 k-points, spin-polarised): from 51 s (bands at 30 k-points) to 1.9 min (bands at 135 k-points) on 16 vCPUs (Intel Xeon), summing to 4.0 min.", "Together these used 3.3 vCPU-hours."]}}